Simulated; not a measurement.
{"molecule": "IrF(CO)3", "what": "The cross section and rate for the ionisation of tricarbonylfluoroiridium by electrons, with its polarisability, in the gas", "formula": "C3FIrO3", "ligands": {"CO": "carbonyl"}, "about": "Each species is calculated as one molecule in vacuum, in its lowest form found. Molecules are chosen to fill series, and some have never been made.", "series": ["The ions of MF(CO)3, in the gas", "The ions of Ir(CO)3X, in the gas", "The ions of IrF(CO)ₙ, in the gas"], "method": {"structure": "The lowest form found of the neutral, a singlet, from starts that the learned potential OrbMol-v2 proposed. It was relaxed in ωB97X-D3(BJ), in PySCF.", "cross_section": "The binary-encounter-Bethe (BEB) model of Kim and Rudd (Phys. Rev. A 50, 3954), a formula with no fitted constant, on the binding and kinetic energies of Hartree–Fock orbitals from PySCF 2.15.1. Those are in def2-TZVP. The level with the largest share (100%) of the orbital that ωB97X-D3(BJ)'s ion lacks is moved to ωB97M-V's vertical ionisation energy, as is any that lies above that, and the others keep Hartree–Fock's energies, which are often too deep. The rates depend strongly on those levels, so they're rougher than the peak. It's the total over all the ions that a collision gives, but leaves out excitation followed by autoionisation. Orbitals of like energies are listed together. Atoms beyond Ne have that basis uncontracted, and SBKJC core potentials, after Huo and Kim (Chem. Phys. Lett. 319, 576). Ionisation from those cores is left out.", "on_G₀W₀'s_levels": "The same sum, on ωB97X-D3(BJ)'s orbitals in that basis, with their binding energies from PySCF's G₀W₀ (density-fitted, by analytic continuation), and with no level moved. Each estimates a band of the photoelectron spectrum, without spin–orbit coupling, though beyond about 20 eV a real band often breaks up into satellites. Levels that DFT puts deeper than 40 eV only keep DFT's energies, and are marked so. A level's make-up is Löwdin's, in the free atoms' orbitals.", "dipole_and_polarisability": "ωB97M-V without its VV10 term, in PySCF, with all electrons in x2c-TZVPPall and diffuse functions. The polarisability is the electronic part alone, from the dipole in small static fields."}, "checks_against_measurements": ["On 1 measured peak cross section of a transition metal's compound, BEB on Hartree–Fock's levels is off by 0.30 Å² (2.0%), but that is too few to judge. BEB on G₀W₀'s levels is off by 9.7%.", "The rates, and the cross sections away from the peak, aren't checked.", "On 23 measured first photoelectron bands of transition metals' compounds (mostly closed shells), G₀W₀ is off by a mean of 0.25 eV (2.6%) and at most 0.7 eV, which passes the limit of 5% that was set beforehand. Their deeper levels aren't checked.", "On 16 measured polarisabilities (of hydrides, halides, three metallocenes and OsO4), ωB97M-V is off by a mean of 0.31 Å³ (3.6%), which passes the limit of 6% that was set beforehand, as do its trends. It had no case like this one, so this counts as unchecked."], "vertical_ionisation_energy_eV": {"ωB97M-V": 9.14, "PBE0-D3(BJ)": 9.25, "r²SCAN-D4": 9.32, "B2GP-PLYP-D3(BJ)": 9.43, "CCSD(T)": 9.31}, "Hartree–Fock_orbitals_[binding_eV,kinetic_eV,electrons]": [[10.5, 49.6, 2, "moved to the ionisation energy"], [10.9, 61.5, 2], [11.8, 55.3, 2], [12.0, 66.2, 2], [15.4, 75.5, 6], [17.6, 54.3, 2], [18.2, 51.5, 4], [18.7, 53.6, 6], [19.1, 49.5, 2], [19.5, 56.6, 2], [20.8, 56.4, 2], [22.8, 69.1, 4], [23.8, 58.8, 2], [39.6, 104.9, 2], [41.5, 77.3, 2], [42.5, 78.4, 4], [67.5, 59.8, 6], [114.9, 45.7, 2], [310.8, 436.1, 6], [563.1, 794.4, 6], [712.6, 1013.4, 2]], "BEB_cross_section_Å²": {"10 eV": 0.105, "12 eV": 0.443, "15 eV": 1.35, "20 eV": 3.23, "30 eV": 7.4, "50 eV": 11.6, "70 eV": 13.1, "100 eV": 13.5, "200 eV": 11.8, "500 eV": 7.45, "1000 eV": 4.66}, "its_peak": {"eV": 96, "Å²": 13.5}, "BEB_rate_coefficient_for_Maxwellian_electrons_m³_per_s": {"kT = 2 eV": {"value": 2.5e-16, "with_the_methods'_highest_and_lowest_ionisation_energies": [2.2e-16, 2.5e-16]}, "kT = 3 eV": {"value": 1.9e-15, "with_the_methods'_highest_and_lowest_ionisation_energies": [1.8e-15, 1.9e-15]}, "kT = 5 eV": {"value": 1.3e-14, "with_the_methods'_highest_and_lowest_ionisation_energies": [1.2e-14, 1.3e-14]}, "kT = 10 eV": {"value": 7.4e-14, "with_the_methods'_highest_and_lowest_ionisation_energies": [7.3e-14, 7.4e-14]}}, "on_G₀W₀'s_levels": {"G₀W₀_levels_[binding_eV,kinetic_eV,electrons,make-up]": [[9.1, 49.1, 2, "77% Ir 5d"], [9.6, 65.6, 2, "58% Ir 5d, 21% F 2p"], [10.4, 55.8, 2, "82% Ir 5d"], [10.6, 73.9, 2, "42% Ir 5d, 41% F 2p"], [13.0, 73.2, 2, "75% F 2p, 21% Ir 5d"], [13.3, 69.4, 2, "53% F 2p, 28% Ir 5d"], [13.3, 78.0, 2, "78% F 2p"], [15.7, 54.4, 2, "33% O 2p, 30% C 2s"], [16.4, 52.3, 4, "56% O 2p, 33% C 2p"], [17.3, 56.5, 8, "60% O 2p, 25% C 2p"], [17.5, 49.8, 2, "53% O 2p, 34% C 2p"], [18.3, 61.9, 2, "50% O 2p"], [19.6, 63.6, 2, "31% O 2p, 28% C 2s"], [20.2, 71.7, 2, "56% O 2p, 21% O 2s"], [20.7, 54.5, 2, "31% C 2s, 20% O 2p"], [33.6, 105.9, 2, "93% F 2s"], [35.1, 78.5, 2, "57% O 2s"], [36.4, 79.7, 4, "57% O 2s"], [59.7, 60.8, 2, "100% Ir 5p", "DFT's"], [61.0, 60.3, 4, "98% Ir 5p", "DFT's"], [103.8, 46.8, 2, "95% Ir 5s", "DFT's"], [284.2, 435.3, 6, "99% C 1s", "DFT's"], [526.3, 793.7, 6, "100% O 1s", "DFT's"], [671.5, 1012.9, 2, "100% F 1s", "DFT's"]], "BEB_cross_section_Å²": {"10 eV": 0.146, "12 eV": 0.815, "15 eV": 2.08, "20 eV": 4.77, "30 eV": 9.68, "50 eV": 14.3, "70 eV": 15.8, "100 eV": 16.1, "200 eV": 13.7, "500 eV": 8.58, "1000 eV": 5.34}, "its_peak": {"eV": 90, "Å²": 16.1}, "BEB_rate_coefficient_for_Maxwellian_electrons_m³_per_s": {"kT = 2 eV": 4e-16, "kT = 3 eV": 3e-15, "kT = 5 eV": 1.9e-14, "kT = 10 eV": 9.9e-14}, "agreement": "Its first level, at 9.10 eV, is 2% below ωB97M-V's vertical ionisation energy without its spin–orbit shift. Its peak is 19% above that on Hartree–Fock's levels, and its rate at kT = 3 eV is 52% above theirs."}, "in_ωB97M-V": {"dipole_moment_D": 2.31, "mean_polarisability_Å³": 12.1}, "atoms_in_ωB97X-D3(BJ)_Å": "Ir 0.000 0.000 0.000; F -1.129 -0.390 -1.556; C 1.065 0.370 1.469; O 1.721 0.599 2.375; C 1.513 -0.814 -0.928; O 2.393 -1.282 -1.453; C -1.544 0.800 0.887; O -2.427 1.264 1.411", "run_times": ["ωB97X-D3(BJ) relaxations of a neutral species, with its vibrations, and its single points in four functionals and with spin–orbit coupling, and its ions at that structure, its Hartree–Fock orbitals and its dipole in small fields, in PySCF (8 atoms): 1,165 s on 8 vCPUs (AMD EPYC).", "ωB97X-D3(BJ) single points of a neutral and its cation, with the neutral's Hartree–Fock orbitals and G0W0 levels, in PySCF (8 atoms): 77 s on 8 vCPUs (Intel Xeon)."]}